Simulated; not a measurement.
{"formula": "K3NbSe4", "space_group": "Pnma", "property": "point defect", "of": {"defect": "Mo on Nb's site"}, "method": {"name": "HSE06 supercell at one k-point, with the atoms held where r²SCAN+rVV10 left them after a search in PBEsol, and corrected for its size", "program": "VASP 6.6.1, with our DFT code for the band gap and the permittivities, and pydefect 0.10.1 for the correction"}, "notes": ["Charges from +1 to −1 were calculated, in a supercell of 64 atoms whose images lie 13.6 Å apart. There, at one mean-value k-point, away from Γ, VASP relaxed twelve defect structures with PBEsol, and then, with r²SCAN+rVV10, the best at each charge that the defect held. A relaxation stops, often at its first step in the second functional, once it is predicted to gain under 4 meV more in the first or 8 meV in the second, and that gain is counted. One that runs out of steps may have up to 50 meV left. The size correction (after Kumagai and Oba) uses a static permittivity of 6.9 to 10.8 by axis.", "Where Mo has a partly filled d or f shell, its levels are less sure, since its structures and spins come from semilocal functionals, and a hybrid too can misplace such a shell.", "Each charge's spin was chosen at a k-point that splits degenerate levels, and in PBEsol unless another came close there, so a higher one may be the true one. Only the nearest neighbours are listed, so longer bonds may be left out.", "The remaining notes are on the crystal's structure and ground state.", "The gap in r²SCAN+rVV10 is typically 20 to 30% too narrow, by our tests."], "caution": "Some of these results are doubtful; see the notes after them.", "structure": {"cell": {"a": 9.597, "b": 11.005, "c": 9.659}, "sites": [["K", "4c", 0.1298, 0.25, 0.0886], ["K", "8d", 0.0562, 0.5457, 0.2923], ["Nb", "4c", 0.2122, 0.25, 0.5156], ["Se", "4c", 0.19, 0.25, 0.7624], ["Se", "4c", 0.4824, 0.25, 0.0848], ["Se", "8d", 0.1657, 0.5698, 0.9479]], "relaxed_in": "r²SCAN+rVV10", "starting_structure": "a calculated one from the Materials Project"}, "values": {"host_band_gap_eV": 2.66, "stable_charges": [1, 0, -1], "transition_levels": [{"charges": "+1/0", "above_valence_band_eV": 1.23, "below_conduction_band_eV": 1.43}, {"charges": "0/-1", "above_valence_band_eV": 2.06, "below_conduction_band_eV": 0.59}]}, "ground_state": {"method": "r²SCAN+rVV10", "program": "our DFT code", "energy_above_hull_meV_per_atom": 0, "magnetic_order": "none"}, "notes_on_the_results": {"notes": ["VASP then ran HSE06 on three of the defect's structures and on the perfect cell, with the atoms held. Those are the states that were stable in r²SCAN or might become so, with any other spin that lay lowest in PBEsol but that neither of the two could hold, and the hybrid hasn't tested any other charge. The valence-band top is the perfect cell's highest level, moved by r²SCAN's step from its k-point to the true top, and the gap of 2.7 eV is HSE06's by our DFT code.", "As the Fermi level rises through the gap, the defect's charge goes from +1 to 0, then −1. (+1/0) lies 1.23 eV above the valence-band top and 1.43 eV below the conduction-band bottom. (0/−1) lies 2.06 eV above the valence-band top and 0.59 eV below the conduction-band bottom.", "Counting from the valence-band top, the study from r²SCAN+rVV10's energies, in the same gap, has (+1/0) at 1.30 eV; (0/−1) at 2.08 eV.", "At a charge of +1, it has 4 Se at 2.32 Å, where Nb had 4 Se at 2.40 Å. At a charge of 0, with one unpaired electron and 93% of the atoms' spin on one Mo, it has 4 Se at 2.36 Å, where Nb had 4 Se at 2.40 Å. At a charge of −1, with two unpaired electrons and 91% of the atoms' spin on one Mo, it has 4 Se at 2.41 Å, where Nb had 4 Se at 2.40 Å.", "HSE06 often makes so wide a gap too narrow, by a few tenths of an eV or, in the widest, by over 2 eV, so levels may lie further from one edge or both than is given, and one just inside the true gap may be missed."], "on_the_method": {"known_error": "Twenty donors' levels were 0.13 eV from measured ones on average, but the eight deeper than 0.1 eV were 0.3 off and the worst 1.2."}}, "run_times": {"this_property": ["Our DFT code, r²SCAN single point (32 atoms, 8 k-points): 24 s on 4 vCPUs (AMD EPYC).", "Our DFT code, r²SCAN single point (32 atoms, 36 k-points): 13 s on 16 vCPUs (AMD EPYC).", "Our DFT code, r²SCAN single point with band energies, 2 runs (32 atoms): 9 s (3×3×3 k-mesh, bands at 4 k-points) and 27 s (8 k-points, bands at 46 k-points) on 16 vCPUs (AMD EPYC).", "Our DFT code, r²SCAN single point with band energies (32 atoms, 8 k-points, bands at 4 k-points): 27 s on 4 vCPUs (AMD EPYC).", "Our DFT code, HSE06 single point (32 atoms, 4 k-points): 3.0 min on 32 vCPUs (Intel Xeon).", "Our DFT code, r²SCAN DFPT Γ-point phonons, permittivity and Born charges with their ground state (32 atoms, 3×3×3 k-mesh, further k-points of its own for the field's response): 7.2 min on 16 vCPUs (Intel Xeon).", "pydefect, finite-size charge corrections, 13 runs: 3 to 4 s each on 4 vCPUs (AMD EPYC), summing to 40 s.", "Its runs, timed or not, include those on the perfect crystal, and the semilocal search for the defect's structures."]}}